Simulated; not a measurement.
{"film": "amorphous In–Zn oxide (In:Zn = 5:1)", "defect": "an oxygen vacancy", "series": "Oxygen vacancies in amorphous In–Zn oxide (In:Zn = 5:1), from site to site", "method": "Plane-wave PAW DFT in our DFT code, at the one k-point (¼, ¼, ¼) and at the film's own fixed lattice. r²SCAN found the structures, with the middle of a smooth cutoff at 330 eV in the searches and then at 540 eV. HSE06, DD-PBE0 and HISS are single points at those structures, at 510 eV. DD-PBE0 has 1/ε∞ = 0.244 of exact exchange, by the film's calculated ε∞, and HISS is a double range-separated hybrid. An even number of electrons was relaxed without spin, and then tested for a lower magnetic state in r²SCAN, but in the hybrids only at saddles with a narrow gap. \"HSE06, relaxed\" is no single point, but has each structure converged again in HSE06. At each charge DFT relaxed starting structures about the site, and for a full shell that stayed there a learned potential proposed more. The lowest form at the site was taken, which needn't be the lowest in the cell. Where hops were searched, it then settled, step by step, into any lower minimum that it reaches with its electrons kept, either over less than 0.2 eV or, if that minimum is no hop away, by a way no higher than its lowest hop. Values are for the settled form unless they say otherwise. A vacancy lies at that O site of the perfect film which is left over when all O are matched to those by the least movement, so it can move while trapped electrons stay on some of the same metals. An ionised one often settles at another site, and its main level then includes that move. Annealing, which wasn't done, would let an ionised one find lower sites and the glass close up further about it, and so raise its levels. A formation energy has the Fermi level at the conduction edge, counts O from ½O₂ and H from ½H₂ at rest, and has Kumagai and Oba's correction for a charge's images. A level (q/q′) is the Fermi level at which those charges tie. Levels are counted from the same method's conduction edge in the perfect cell, with its atoms at rest, so a negative one is in the gap and a positive one in the band. That edge is at Γ, from a 2×2×2 mesh. Electrons that spread over more than a quarter of the atoms are the band's, and give no value. Atoms' shares and charges, lengths and harmonic wavenumbers are r²SCAN's. A free energy adds the ideal gas and three modes for each atom that comes or goes, and no other change in the film's vibrations or edges. To see whether the glass itself had relaxed, each full shell's form was undone, with any missing O put back in the best of up to 25 holes. A form one hop away wasn't, and may include such a gain. It's the end of one of the lowest few hops, and others may end lower. In, Ga and Zn count as bonded to O within 2.65, 2.35 and 2.5 Å, and to H within 2.45, 2.2 and 2.25. A bond to O is broken or made if it passes that by 0.15 Å on both sides. Coordinates are in Å from the O, the vacant site, the H or the middle of two H.", "film's_making": "The film is modelled by 7 cubic, periodic and stoichiometric cells of 174 atoms, with no surface and no hydrogen of their own. A learned potential cooled each from a melt, at 30 K/ps from 1,900 to 700 K, at no pressure. Most compositions were cooled more slowly, but those like this one then tend to crystallise. 1 more of this film's cells was dropped for beginning to crystallise. r²SCAN relaxed the cells to zero pressure, though a cube keeps a shear stress of about 1 GPa, and aged them: it put a vacancy (neutral, and +2) or a proton at each O, or a hydride beside each metal atom, relaxed, undid that and relaxed again, and kept any form that was over 0.04 eV lower with no O–O or metal–metal bond. A wider search can still find lower ones. A sputtered or ALD film isn't made so, and its structure may differ.", "known_errors": "At 34 sites r²SCAN's search was repeated with twice the effort and another seed. Of their 60 forms, 49 kept their energy within 0.05 eV. Seven came out lower, by up to 0.4 eV (about 30% of r²SCAN's gap), and four higher, by up to 0.75. Forms in five compositions were relaxed again in cells eight times as large, in r²SCAN at the lower cutoff and with no new search. Some bare vacancies then gave their electrons to the band, and fell by 0.4 to 1.5 eV (30% of r²SCAN's gap or more), so the small cell can hold forms that a film wouldn't. They were all three neutral ones whose filled level lay within 0.3 eV of the conduction edge, three of 13 from there to 0.7, and seven of nine at +1 within 0.6, but none of 13 deeper forms. With electrons kept at the defect, 39 levels moved by 0.05 eV (root mean square; 4% of that gap), and 81 formation energies by 0.06, but 20 others, in which more than five atoms move over 0.5 Å, by 0.18 (15%). At the same structures, 16 r²SCAN levels differed in VASP by 0.04 eV, and 40 formation energies by 0.07 (root mean squares; 3 and 5% of the gap). From each method's conduction edge, 29 levels lay on average 0.57 eV higher in r²SCAN than in the RPA with G₀W₀'s edge, and 0.40 higher in HSE06 (19 and 14% of G₀W₀'s gap). DD-PBE0's and HISS's differed from the RPA's by 2 and 5% of it (root mean squares), though their gaps are 17% wider. Where the ionised vacancy barely stays at its site, how far it settles depends on the search. ", "lab_check": "We found no measured thermodynamic level or formation energy of this defect in an amorphous film, so those and their trends with composition are unchecked. In crystalline ZnO, each method makes the vacancy deep, with no stable +1 charge, as is observed. Its filled level's depth there was 32% (1.0 eV) less than its absorption peak's energy in HSE06, which misses our bar of 0.8 eV, and 9 to 11% less in DD-PBE0 and HISS. With no bar set, 53 neutral vacancies' filled levels in amorphous InGaZnO₄ were compared with the mean optical depths of states in two sorts of transistor, which were put down to vacancies only by comparison with DFT. On average HSE06's were 17 and 31% too shallow, DD-PBE0's 36 and 13% too deep, and HISS's within 15%. HSE06's gap of amorphous InGaZnO₄ is 21% under measured ones, and DD-PBE0's and HISS's are 8 to 9% over.", "cell": {"atoms": "In60 Zn12 O102", "side_Å": 13.3, "film's_density_g/cm³": 6.63}, "site": "cell 1, site 151 (In4Zn), an O that was chosen at random, apart from its cell's others", "that_O_in_the_perfect_film": {"its_metals_(and_how_many_O_each_has)": "Zn at 2.04 Å (5 O), In at 2.27 Å (6 O), In at 2.32 Å (6 O), In at 2.43 Å (6 O), In at 2.53 Å (6 O)", "Bader_charge_e": -1.31, "electron's_potential_energy_over_the_mean_at_O_eV": 0.16, "atoms_within_3.5_Å_xyz": "O 0.00 0.00 0.00; Zn 0.26 -1.99 -0.40; In 0.71 0.63 -2.07; In 1.27 -0.06 1.94; In -2.35 -0.53 -0.31; In -0.66 2.40 0.44; O 1.24 2.09 1.33; O -1.62 0.02 -2.27; O 0.75 -2.16 1.78; O 0.82 -1.51 -2.44; O -0.18 2.56 -1.64; O -2.60 1.65 -0.22; O -1.62 -2.63 -0.91; O -0.46 -0.13 3.23; O 3.13 0.13 0.92; Zn 2.84 1.86 0.12; O -2.59 -1.67 1.48"}, "cell's_gap_eV": {"r²SCAN": 0.87, "HSE06": 1.89, "DD-PBE0": 2.52, "HISS": 2.82, "HSE06, relaxed": 1.94}, "calculated_static_permittivity_in_the_correction": 15.4, "charges": [{"charge": "+2", "starting_structures": "27, of which 2 went to another place or bonding", "film's_change": {"furthest_move": "In by 0.61 Å", "move_over_0.5_Å": "1 In", "bonds_broken": "1 In–O", "bonds_made": "1 In–O"}, "atoms_within_3.5_Å_xyz": "Zn 0.19 -2.18 -0.43; In 0.77 0.76 -2.20; O -1.43 0.10 -1.99; O 1.14 1.93 1.26; In 1.47 -0.05 2.13; O 0.75 -1.98 1.51; In -2.68 -0.49 -0.21; O 0.83 -1.40 -2.20; In -0.71 2.66 0.49; O -0.12 2.60 -1.55; O -2.57 1.69 -0.15; O -1.70 -2.48 -0.88; O -0.38 -0.13 3.22; O 3.17 0.17 0.91; Zn 2.82 1.89 0.12; O -2.64 -1.70 1.54", "formation_energy_eV": {"r²SCAN": 2.32, "HSE06": 2.35, "DD-PBE0": 2.93, "HISS": 3.36, "HSE06, relaxed": 2.43}, "of_which_the_images'_correction_in_r²SCAN_eV": 0.35, "a_lower_form_one_hop_away": {"hop": "the vacancy moves", "barrier_in_r²SCAN_eV": 0.38, "formation_energy_eV": {"r²SCAN": 2.13, "HSE06": 2.18, "DD-PBE0": 2.75, "HISS": 3.2}}, "to_add_for_a_free_energy_eV": {"for its O, against 0.2 bar of O₂": {"100 °C": -0.37, "250 °C": -0.51}}}, {"charge": "+1", "starting_structures": "1, of which 1 gave electrons to the conduction band", "no_form": "r²SCAN found none here, and the hybrids weren't tried."}, {"charge": "0", "starting_structures": "64, of which 59 gave electrons to the conduction band and 5 went to another place or bonding", "no_form": "r²SCAN found none here, and the hybrids weren't tried."}], "level_(+2/0)_from_the_conduction_edge_eV": "None was found: in r²SCAN no starting structure held further electrons at the defect while that stayed at its site, so there it's a shallow donor.", "note_on_the_runs": "A run of rough relaxations has up to four, with the time of all and the steps of the longest.", "run_times": ["rough r²SCAN relaxations of a search, in our DFT code, 16 runs (173 to 174 atoms): 78 to 478 s each on 8 vCPUs (AMD EPYC).", "relaxations with a learned potential, and not DFT (173 atoms): 7 s on one shared H100.", "rough r²SCAN relaxations of a search, in our DFT code, 10 runs (173 atoms): 509 to 1,277 s each on 4 vCPUs (AMD EPYC, Intel Xeon).", "r²SCAN relaxation and single point, in our DFT code, 2 runs (173 to 174 atoms): 216 to 285 s each on 8 vCPUs (AMD EPYC).", "single points in HSE06, DD-PBE0, HISS, with the search for lower states, in our DFT code, 2 runs (173 to 174 atoms): 37 to 64 s each on one H200.", "HSE06 relaxation and single point, in our DFT code, 2 runs (173 to 174 atoms): 19 to 21 s each on one H200.", "the molecule O₂ in each method, in our DFT code (2 atoms): 76 s on one H200.", "r²SCAN force constants by finite differences, in our DFT code (174 atoms): 276 s on 8 vCPUs (AMD EPYC).", "rough r²SCAN relaxations of a search, in our DFT code (174 atoms): 17 s on one H200.", "r²SCAN relaxation and single point, in our DFT code (174 atoms): 19 s on one H200.", "single points in r²SCAN, HSE06, DD-PBE0, HISS, with the search for lower states, in our DFT code (174 atoms): 143 s on one H200.", "single points in HSE06, with the search for lower states, in our DFT code (174 atoms): 45 s on one H200."]}